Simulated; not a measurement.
{"formula": "Pb2TeO5", "space_group": "C2/c", "property": "refractive index and optical absorption", "method": {"name": "r²SCAN by independent particles, moved to HSE06's gap, without excitons, local fields, phonons or spin–orbit coupling", "program": "dft", "known_error": "In our tests on 54 crystals with direct gaps over 1.2 eV, it missed the refractive index measured below the gap by 3% on average, while Abbe numbers were about a quarter too high, and absorption near the edge was often only half the measured."}, "notes": ["If p, d or f levels of Pb and Te form a band edge, spin–orbit coupling mixes them, which can shrink the spread between polarisations.", "The onsets share the error of HSE06's gap. In our tests on 150 semiconductors to which it gave 1 to 4 eV, HSE06 missed the measured gap by 0.3 eV on average, and was up to about 1 eV too narrow in ionic ones.", "Coordinates of k are in the reciprocal axes of the conventional cell.", "The remaining notes are on the crystal's structure and ground state.", "The gap in r²SCAN is typically 20 to 30% too narrow, by our tests.", "With spin–orbit coupling a gap in r²SCAN is usually too narrow, so it needn't be nearer the real one than the gap without."], "caution": "Some of these results are doubtful; see the notes after them.", "structure": {"cell": {"a": 13.125, "b": 5.761, "c": 7.564, "beta": 123.87}, "sites": [["Pb", "8f", 0.1587, 0.4907, 0.0026], ["Te", "4a", 0, 0, 0], ["O", "4e", 0, 0.1247, 0.25], ["O", "8f", 0.0553, 0.2978, 0.6282], ["O", "8f", 0.165, 0.1102, 0.1304]], "relaxed_in": "r²SCAN", "starting_structure": "a measured one from the Crystallography Open Database"}, "values": {"refractive_index_at_long_wavelengths": 2.25, "electronic_permittivity": 5.07, "refractive_index_at_589_nm": 2.34, "refractive_index_at_589_nm_by_polarisation": {"at 10° from a": 2.3, "nearly perpendicular to the ab plane": 2.35, "along b": 2.38}, "birefringence_at_long_wavelengths": 0.074, "birefringence_at_589_nm": 0.087, "abbe_number": 18, "onset_of_direct_absorption_at_1_per_μm_eV": 3.66, "onset_above_band_gap_eV": 0.29, "onset_of_direct_absorption_at_10_per_μm_eV": 3.87, "direct_absorption_at_589_nm_per_μm": 0, "efficiency_of_an_ideal_solar_cell_0.5_μm_thick_by_direct_absorption_percent": 0.6}, "ground_state": {"method": "r²SCAN", "program": "dft", "energy_above_hull_meV_per_atom": 0, "magnetic_order": "none"}, "notes_on_the_results": {"notes": ["Every transition is moved up by 0.71 eV, which makes the least direct gap 3.66 eV, as in HSE06. The band gap in HSE06 is 3.37 eV, and without phonons nothing is absorbed between the two.", "The transition across r²SCAN's least direct gap, at a point near k = (0.96, 0.29, 0.01), is allowed: its Kane energy 2|p|²/m is 1.73 eV, as a mean over polarisations.", "Some polarisation reaches 1 per μm at 3.66 eV, and at 3.77 eV all of them do, a spread of 0.12 eV. The first polarisation lies along b and the last at 22° from a, 90° apart.", "Up to 11 eV, the mean ε₂, smoothed, has peaks of 3.6 at 4.6 eV, 5.8 at 7.2 eV and 5.7 at 9.1 eV.", "Spin–orbit coupling, which is left out, narrows the least direct gap by 0.15 eV, and may move the onsets by as much."]}, "run_times": {"this_property": ["HSE06 single point with band energies (16 atoms, 45 k-points, bands at 9 k-points): 36 s on 16 vCPUs (AMD EPYC).", "r²SCAN single point with independent-particle optics, 2 runs (16 atoms, 72 k-points): 18 s (1 k-point for the optics, 27 empty bands) and 11 min (51 empty bands) on 4 vCPUs (AMD EPYC).", "Together these used 54 vCPU-minutes."]}}